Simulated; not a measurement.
{"formula": "Zn2Ti3O8", "space_group": "C2/m", "property": "surface energy and band edges", "of": {"face": "(1 1 0)", "termination": "O, with O at 0.26 Å and Zn at 0.38 Å beneath it as cut"}, "method": {"name": "r²SCAN on a slab, with HSE06 for the band edges that are marked so", "program": "dft", "known_error": "In our tests on ten faces, ionisation energies were on average 0.4 eV off in HSE06 and 0.8 in r²SCAN, and up to 1.1 and 1.7 too low (MgO), and seven faces' affinities 0.3 and 0.4 eV off on average, and up to 0.9 and 1.2; the surface energy is untested."}, "notes": ["The cut breaks 7.0 Ti–O (1.90 Å) and 7.0 Zn–O (1.95 Å) bonds per nm², for the two new faces together.", "The slab is bare and stoichiometric. A learned potential (PET-OMat) chose its cut and starting positions, from which r²SCAN relaxed it, with its middle held. A reconstruction may have been missed.", "The remaining notes are on the crystal's structure and ground state.", "The gap in r²SCAN is typically 20 to 30% too narrow, by our tests."], "caution": "The crystal's structure or ground state is in some doubt; see the notes after the results.", "values": {"surface_energy_J_per_m2": 1.15, "ionisation_energy_eV": 6.94, "electron_affinity_eV": 4.22, "ionisation_energy_hse06_eV": 7.65, "electron_affinity_hse06_eV": 3.72, "gap_at_face_eV": 2.72, "tensile_surface_stress_averaged_over_directions_N_per_m": -1.1, "outer_atoms_move_out_from_slab_middle_A": {"O": 0.0}}, "structure": {"cell": {"a": 11.448, "b": 5.997, "c": 5.074, "beta": 124.07}, "sites": [["Zn", "4i", 0.3157, 0, 0.7854], ["Ti", "2a", 0, 0, 0], ["Ti", "4h", 0, 0.2661, 0.5], ["O", "4i", 0.1112, 0, 0.4728], ["O", "4i", 0.3898, 0, 0.5052], ["O", "8j", 0.1062, 0.2319, 0.9551]], "relaxed_in": "r²SCAN", "starting_structure": "a calculated one from the Materials Project", "slab": {"atoms": 52, "thickness_A": 20.3, "surface_cell": {"a": 5.07, "b": 5.91, "gamma": 71.6}}}, "ground_state": {"method": "r²SCAN", "program": "dft", "energy_above_hull_meV_per_atom": 47, "magnetic_order": "none"}, "notes_on_the_results": {"notes": ["The remaining notes are on the crystal's structure and ground state.", "The crystal's relaxation moved far from the starting structure.", "The crystal lies 47 meV per atom above another structure of this formula, one from the Materials Project in space group P4_332."]}, "run_times": {"this_property": ["The learned potential PET-OMat, first guess at the structure, which DFT may not use (13 atoms): 16 s on 4 vCPUs (AMD EPYC).", "The learned potential PET-OMat, screening and relaxations of candidate slabs, 3 runs (at most 128 atoms): from 91 s (1 face) to 7.7 min (14 faces) on 16 vCPUs, summing to 11 min.", "r²SCAN relaxation in a fixed cell, 6 runs (cell with vacuum): from 14 s (39 atoms, 12 k-points, 5 steps) to 41 s (78 atoms, 9 k-points, 7 steps) on 16 vCPUs (AMD EPYC), summing to 2.6 min.", "r²SCAN single point, 8 runs (cell with vacuum): from 10 s (39 atoms, 9 k-points) to 33 s (78 atoms, 12 k-points) on 16 vCPUs (AMD EPYC), summing to 2.4 min.", "r²SCAN single point, 4 runs: from 10 s (13 atoms, 80 k-points) to 21 s (39 atoms, 9 k-points, cell with vacuum) on 4 vCPUs (AMD EPYC), summing to 53 s.", "r²SCAN single point with band energies, 3 runs (cell with vacuum): from 40 s (52 atoms, 16 k-points, bands at 38 k-points) to 61 s (65 atoms, 16 k-points, bands at 28 k-points) on 16 vCPUs (AMD EPYC), summing to 2.6 min.", "r²SCAN single point with band energies, 2 runs (13 atoms, bands at 1 k-point): 6 s (48 k-points) and 8 s (64 k-points) on 4 vCPUs (AMD EPYC).", "HSE06 single point with band energies (13 atoms, 64 k-points, bands at 1 k-point): 21 s on 16 vCPUs (AMD EPYC).", "HSE06 single point, 3 runs (cell with vacuum): from 31 s (39 atoms, 9 k-points) to 93 s (52 atoms, 6 k-points) on 16 vCPUs (AMD EPYC), summing to 2.7 min.", "Together these used 5.8 vCPU-hours.", "These runs were for 3 cuts of its faces together."]}}